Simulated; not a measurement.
{"formula": "Ba4Mn3HfO12", "space_group": "R-3m", "property": "lattice thermal conductivity", "of": {"temperature_K": 300}, "method": {"name": "the phonons' Boltzmann equation with three-phonon, four-phonon and isotope scattering but none by spins, and wave-like tunnelling between branches, on forces from r²SCAN+U", "program": "The DFT code, phono3py 4.13 and FourPhonon 1.3, with our own scripts for the force constants", "known_error": "In our test of r²SCAN near 300 K on 44 crystals that are bonded in three dimensions, it lay typically 13% above single crystals' measured values and 50% above polycrystals', and one in ten was off by a factor of 2. None of those was a metal or a magnet, or held hydrogen."}, "notes": ["The crystal is taken as perfectly ordered, and any mixing of its elements on one kind of site, as in a solid solution, would usually lower the conductivity, and greatly if their masses differ widely.", "The conductivity is a mean over directions, for the perfect lattice as it is at 0 K, whether or not that survives to this temperature.", "The force constants were fitted to the forces in 36 randomly displaced supercells, with Born charges found by perturbation theory with PBEsol+U, on the crystal as relaxed in that, with a U of 3.9 eV on Mn.", "The forces are those of the antiferromagnetic state that was calculated, at 0 K. Heat that the spins carry is left out, and so is their scattering of phonons. That scattering would lower the lattice's part, above all where the spins are disordered. In our test at 300 K, MnF₂, MnO and MnTe, and NiO and Fe₂O₃ with a U, came out at 0.7 to 1.4 times their measured conductivities, but Cr₂O₃ at 3.4 times.", "The strongest bonds set the cubic forces' share, which says little of a loosely held atom.", "The carriers' medians are weighted by the heat that each mode carries, and that of the free path needn't be the product of the other two. These medians follow whichever modes still carry the heat, so more scattering can raise them.", "Branches are counted from the lowest at each wavevector.", "The phonons' mesh has 441 wavevectors, and a listed mode's share of the heat is that of all its equivalent wavevectors together. The modes nearest Γ also stand for the longer waves that the mesh misses, so their shares, and those of the lowest frequencies, depend on the mesh.", "Tunnelling between branches is in the conductivity, and is left out of the shares of the heat and of the medians.", "An element's sites are numbered in the order in which the structure lists them.", "The heat capacity and the diffusivity too are the vibrations' alone.", "Wavevectors q are in the reciprocal axes of the conventional cell.", "The values leave out spin–orbit coupling.", "The remaining notes are on the crystal's structure and ground state.", "In our tests on oxides, the gap in r²SCAN with a U missed measured ones by 0.5 eV on average, and was about as often too wide as too narrow.", "r²SCAN+U can choose the wrong magnetic order, or give one to a crystal that really has none."], "structure": {"cell": {"a": 5.732, "c": 28.128}, "sites": [["Ba", "6c", 0, 0, 0.2145], ["Ba", "6c", 0, 0, 0.3708], ["Mn", "3a", 0, 0, 0], ["Mn", "6c", 0, 0, 0.0889], ["Hf", "3b", 0, 0, 0.5], ["O", "18h", 0.1466, 0.8534, 0.9568], ["O", "18h", 0.1614, 0.8386, 0.1247]], "relaxed_in": "r²SCAN+U (U = 1.7 eV on Mn)", "starting_structure": "a guess, made by putting other elements into another crystal's structure, and relaxing or resizing it with learned potentials"}, "values": {"conductivity_W_per_m_K": 5.3, "conductivity_by_axis_W_per_m_K": {"a": 5.3, "b": 5.3, "c": 5.4}, "isotopically_pure_conductivity_W_per_m_K": 5.3, "conductivity_in_100_nm_grains_W_per_m_K": 3.7, "conductivity_by_axis_within_one_100_nm_grain_W_per_m_K": {"a": 3.5, "b": 3.5, "c": 4.0}, "frequency_below_which_heat_is_carried_in_100_nm_grains_cm-1": {"50%": 79, "90%": 303}, "percent_of_heat_by_the_lowest_three_branches_in_100_nm_grains": 50, "lattice_thermal_diffusivity_mm2_per_s": 2.2, "isochoric_heat_capacity_MJ_per_m3_K": 2.46, "heat_carriers": {"median_free_path_nm": 38, "median_speed_km_per_s": 2.8, "median_lifetime_ps": 13, "percent_of_heat_capacity_that_carries_half_the_heat": 0.74}, "frequency_below_which_heat_is_carried_cm-1": {"50%": 59, "90%": 260}, "percent_of_heat_by_frequency_cm-1": {"0 to 50": 29, "50 to 100": 41, "100 to 150": 9, "150 to 200": 5, "200 to 250": 4, "250 to 300": 4, "300 to 350": 2, "350 to 400": 2, "over 400": 3}, "percent_of_heat_by_branch": {"1": 17, "2": 21, "3": 26, "4": 1, "5": 2, "6": 1, "7 to 60": 31}, "modes_that_carry_the_most_heat": [{"branch": 3, "at": "q = (1/7, 0, 0)", "equivalent_wavevectors": 6, "frequency_cm-1": 56, "speed_km_per_s": 5.5, "lifetime_ps": 23, "percent_of_heat": 6.5}, {"branch": 3, "at": "q = (1/7, 0, 1/3)", "equivalent_wavevectors": 6, "frequency_cm-1": 59, "speed_km_per_s": 5.4, "lifetime_ps": 19, "percent_of_heat": 4.3}, {"branch": 3, "at": "q = (0, 1/7, 1/3)", "equivalent_wavevectors": 6, "frequency_cm-1": 59, "speed_km_per_s": 5.5, "lifetime_ps": 18, "percent_of_heat": 4.2}, {"branch": 3, "at": "q = (0, 0, 1/3)", "equivalent_wavevectors": 2, "frequency_cm-1": 25, "speed_km_per_s": 6.3, "lifetime_ps": 97, "percent_of_heat": 3.9}, {"branch": 2, "at": "q = (1/7, 0, 0)", "equivalent_wavevectors": 6, "frequency_cm-1": 33, "speed_km_per_s": 3.2, "lifetime_ps": 37, "percent_of_heat": 3.6}, {"branch": 2, "at": "q = (1/7, 0, 1/3)", "equivalent_wavevectors": 6, "frequency_cm-1": 35, "speed_km_per_s": 3.2, "lifetime_ps": 31, "percent_of_heat": 2.5}, {"branch": 2, "at": "q = (0, 1/7, 1/3)", "equivalent_wavevectors": 6, "frequency_cm-1": 35, "speed_km_per_s": 3.2, "lifetime_ps": 29, "percent_of_heat": 2.4}, {"branch": 1, "at": "q = (1/7, 0, 1/3)", "equivalent_wavevectors": 6, "frequency_cm-1": 33, "speed_km_per_s": 3.5, "lifetime_ps": 24, "percent_of_heat": 2.3}], "heat_capacity_weighted_anharmonic_linewidth_percent_of_frequency": 1.3, "cubic_forces_at_classical_thermal_displacements_percent_of_harmonic": 14, "four_phonon_percent_of_heat_carrying_phonons_scattering": 7, "tunnelling_percent_of_conductivity": 6}, "ground_state": {"method": "r²SCAN+U", "program": "dft", "energy_above_hull_meV_per_atom": 0, "magnetic_order": "antiferromagnetic"}, "notes_on_the_results": {"notes": ["The conductivity would be 8% higher without four-phonon scattering, and unchanged in the relaxation-time approximation.", "Our own correction for the longest sound waves, which phono3py's mesh samples poorly, gives 12% of the conductivity.", "The grains' walls are taken to scatter every phonon. The conductivity in grains includes 0.34 W/(m K) of tunnelling, which was calculated again with the walls' scattering added to the modes' widths. The values by axis within one grain include tunnelling.", "Tunnelling isn't calculated again for the mean values without four-phonon scattering and with one isotope of each element, but is held at 0.34 W/(m K).", "By the fitted force constants, the lowest optical mode at Γ is 88 cm⁻¹, moving the atoms mostly perpendicular to c, with 75% of its kinetic energy on Ba (59% on Ba2 and 16% on Ba1) and 16% on Hf; and the lowest mode of the waves that double the cell, at q = (0, 0, 3/2), is 42 cm⁻¹, moving the atoms mostly perpendicular to c, with 43% of its kinetic energy on Ba (38% on Ba1), 28% on Hf, 18% on O (15% on O2) and 10% on Mn (10% on Mn2). A mode can be low because its atoms are heavy, so these shares needn't show which atom is held most loosely.", "A separate calculation of its harmonic spectrum, by frozen waves, found no imaginary mode at its own wavevectors."]}, "run_times": {"this_property": ["Drawing of randomly displaced supercells: 3 s on 4 vCPUs (AMD EPYC).", "r²SCAN+U single point, 40 runs (spin-polarised): from 36 s (120 atoms, 3 k-points) to 2.6 min (200 atoms, 3 k-points) on 16 vCPUs (AMD EPYC), summing to 58 min.", "PBEsol+U single point (40 atoms, 16 k-points, spin-polarised): 17 s on 4 vCPUs (AMD EPYC).", "PBEsol+U single point (40 atoms, 100 k-points, spin-polarised): 24 s on 16 vCPUs (AMD EPYC).", "PBEsol+U relaxation (40 atoms, 16 k-points, spin-polarised, 6 steps): 14 s on 16 vCPUs (AMD EPYC).", "PBEsol+U single point with band energies, 2 runs (40 atoms, 100 k-points, spin-polarised): 29 s (bands at 28 k-points) and 31 s (bands at 34 k-points) on 16 vCPUs (AMD EPYC).", "PBEsol+U DFPT permittivity and Born charges with their ground state (40 atoms, 49 k-points, further k-points of its own for the field's response, spin-polarised): 2.8 min on 16 vCPUs (AMD EPYC).", "phono3py and FourPhonon, phonon Boltzmann transport with three-phonon scattering and randomly sampled four-phonon processes, after a fit of force constants to given forces (20 atoms, 441 three-phonon q-points): 7.3 min on 16 vCPUs (AMD EPYC).", "Together these used 19 vCPU-hours."]}}